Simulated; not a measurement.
{"subject": "Diffusion of Os along the coincidence interface of Cu(111) with Ta-terminated WC-type TaN(0001)", "series": ["Solutes and the host's own atoms diffusing along the coincidence interface of Cu(111) with Ta-terminated WC-type TaN(0001), in which the moving element changes", "Diffusion of Os along interfaces of Cu (fcc), in which the liner or cap changes"], "method": "Plane-wave PAW r²SCAN, at a cutoff of 540 eV, with no spin–orbit coupling, zero-point energy, tunnelling or entropy. The periodic cell has 147 sites and one defect, 8.8 Å from its images. Its size is fixed, as are the atoms at its second interface, 14.7 Å away through the Cu and 11.0 Å on the other side. The perfect crystal's cell has 108 sites, and meshes that are about as dense. A learned potential proposed the defect's forms and the hops between them, some of several atoms at once, from 4.5 Å into the Cu, where heights are negative, to 1.0 Å beyond the interface. The guest wasn't tried on the sites of the TaN or inside that, where it may lie lower. An optimiser of ours then relaxed on r²SCAN's forces the forms that might be lowest, and the forms and saddles of the lowest routes, aiming at 0.03 eV/Å, on 6 k-points and with a Gaussian smearing of 0.25 eV. It passed by those of the host's hops that the potential, corrected by the case's DFT results, put about 0.3 eV or more under their route's top. Hops in which atoms pass from site to site in a ring round the cell were left out. Each relaxed hop was traced from end to end, in steps that move no atom by more than about 1 Å, so a short one may have no points but its ends and its top. No frequencies were calculated. Each energy is a single point on 33 k-points, with a search for lower electronic states, extrapolated from a smearing of 0.15 eV. There the program solves a few k-points and interpolates to the rest, and the search's trials take a coarser mesh. The other methods are such single points on r²SCAN's deciding structures, on 33 k-points, scaled to their own volume of Cu: PBEsol (480 eV, lengths × 0.9964) and RPBE (480 eV, lengths × 1.0269). Lengths, charges and moments are r²SCAN's. A route is a chain of hops that carries Os on without end, at least partly along the named direction, and its migration barrier is its highest point over that defect's lowest form. A guest and its vacancy or extra atom travel together, within about half the cell's width, so routes on which they part are left out. Each activation energy counts from the lowest state in its own cell, so where the interface binds the mover it can have a higher one than the crystal and still carry more. An activation energy adds the cost of forming that defect from the lowest state of Os in the same cell, with the host's atoms taken from or given to the perfect crystal.", "known_errors": "In random cases without a gap, a second search, twice as hard and on another potential, changed the easiest direction's value by 0.03 eV on average (2% of the mean value), and by over 0.1 eV in 4 of 32, and the other direction's by 0.02 eV on average (1% of the mean value), and by over 0.1 eV in 3 of 32. In tests, mostly of metals' grain boundaries, a new search in a cell of about twice the area changed the easiest direction's value by 0.15 eV on average (8% of the mean value), and by over 0.1 eV in 7 of 12, and the other direction's by 0.13 eV on average (6% of the mean value), and by over 0.1 eV in 3 of 11. One ordered boundary or interface at 0 K isn't a real one, which is more disordered and has many routes.", "lab_check": "This sort missed its lab check, of activation energies along wires' interfaces. Differences between liners or caps were off by 0.39 eV, or 128% of their measured size. Real liners and caps are often amorphous, and ours are crystals.", "clean_interface": {"method": "r²SCAN", "surface_cells_of_wire_and_partner": [4, 3], "angle_between_their_shortest_lattice_vectors_deg": 30.0, "wire_strain_percent": 0, "partner_principal_strains_percent": [-0.6, -0.6], "wire_thickness_A": 14.7, "partner_thickness_A": 11.0, "wire_atoms_in_a_full_layer": 12, "wire_atoms_added_at_the_interface": 0, "wires_outer_layers": [{"atoms": 12, "spacing_from_the_partners_first_layer_A": 2.31}], "pairs_across_the_interface": {"Cu-N": {"shortest_A": 3.84}, "Cu-Ta": {"shortest_A": 2.54, "within_3.62_A": {"pairs_per_nm2": 54.2, "mean_A": 2.9}}}, "work_of_separation_J_m2": 3.86, "work_of_parting_one_layer_within_the_wire_J_m2": 3.1, "found_by": "learned potentials' searches over translations and the number of the wire's atoms, with the lowest forms relaxed in r²SCAN. The orientation and termination were chosen, and the interface was kept sharp."}, "doubts": ["Some of these results are doubtful; see the notes after them."], "in_the_perfect_crystal": [{"defect": "Os on a site", "searched": {"PET-MAD": {"starts": 5, "forms": 1}, "r²SCAN": {"forms": 1}}, "forms": [{"form": "A", "Os": {"neighbours_A": {"Cu": [2.55, 2.55, 2.55, 2.56, 2.56, 2.56, 2.56, 2.56, 2.56, 2.56, 2.56, 2.56]}, "next_atom_beyond_those_A": 3.58, "Voronoi_volume_A3": 11.8, "from_the_nearest_Cu_site_A": 0.0, "Bader_charge_e": -0.43, "moment_muB": 0.0}, "over_the_lowest_form_eV": {"r²SCAN": 0.0}}], "lowest_form_over_the_lowest_state_of_Os_here_eV": {"r²SCAN": 0.0, "PBEsol": 0.0, "RPBE": 0.0}}, {"defect": "Os in place of Cu, with one Cu vacancy", "searched": {"PET-MAD": {"starts": 20, "forms": 6, "paths": 9}, "r²SCAN": {"forms": 5, "paths": 1}}, "forms": [{"form": "A", "Os": {"neighbours_A": {"Cu": [2.54, 2.55, 2.55, 2.55, 2.55, 2.55, 2.55, 2.55, 2.56, 2.56, 2.56, 2.56]}, "next_atom_beyond_those_A": 3.58, "Voronoi_volume_A3": 11.7, "from_the_nearest_Cu_site_A": 0.01, "Bader_charge_e": -0.44, "moment_muB": 0.0}, "emptiest_Cu_site_before_it_was_emptied": {"neighbours_A": {"Cu": [2.53, 2.53, 2.53, 2.53, 2.53, 2.53, 2.53, 2.53, 2.53, 2.53, 2.53, 2.53]}, "next_atom_beyond_those_A": 3.58, "Voronoi_volume_A3": 11.4}, "nearest_atom_to_that_site_now_A": 2.49, "Os_to_that_A": 3.57, "over_the_lowest_form_eV": {"r²SCAN": 0.0}}, {"form": "B", "Os": {"neighbours_A": {"Cu": [2.54, 2.55, 2.55, 2.55, 2.55, 2.56, 2.56, 2.56, 2.56, 2.56, 2.56, 2.56]}, "next_atom_beyond_those_A": 3.57, "Voronoi_volume_A3": 11.8, "from_the_nearest_Cu_site_A": 0.02, "Bader_charge_e": -0.42, "moment_muB": 0.0}, "emptiest_Cu_site_before_it_was_emptied": {"neighbours_A": {"Cu": [2.53, 2.53, 2.53, 2.53, 2.53, 2.53, 2.53, 2.53, 2.53, 2.53, 2.53, 2.53]}, "next_atom_beyond_those_A": 3.58, "Voronoi_volume_A3": 11.4}, "nearest_atom_to_that_site_now_A": 2.48, "Os_to_that_A": 4.36, "over_the_lowest_form_eV": {"r²SCAN": 0.01}}, {"form": "C", "Os": {"neighbours_A": {"Cu": [2.55, 2.55, 2.55, 2.56, 2.56, 2.56, 2.56, 2.56, 2.56, 2.56, 2.56, 2.56]}, "next_atom_beyond_those_A": 3.57, "Voronoi_volume_A3": 11.8, "from_the_nearest_Cu_site_A": 0.01, "Bader_charge_e": -0.43, "moment_muB": 0.0}, "emptiest_Cu_site_before_it_was_emptied": {"neighbours_A": {"Cu": [2.53, 2.53, 2.53, 2.53, 2.53, 2.53, 2.53, 2.53, 2.53, 2.53, 2.53, 2.53]}, "next_atom_beyond_those_A": 3.58, "Voronoi_volume_A3": 11.4}, "nearest_atom_to_that_site_now_A": 2.49, "Os_to_that_A": 5.65, "over_the_lowest_form_eV": {"r²SCAN": 0.07}}, {"form": "D", "Os": {"neighbours_A": {"Cu": [2.52, 2.52, 2.52, 2.52, 2.55, 2.55, 2.56, 2.57, 2.57, 2.57, 2.57]}, "next_atom_beyond_those_A": 3.52, "Voronoi_volume_A3": 12.6, "from_the_nearest_Cu_site_A": 0.05, "Bader_charge_e": -0.4, "moment_muB": 0.0}, "emptiest_Cu_site_before_it_was_emptied": {"neighbours_A": {"Cu": [2.53, 2.53, 2.53, 2.53, 2.53, 2.53, 2.53, 2.53, 2.53, 2.53, 2.53, 2.53]}, "next_atom_beyond_those_A": 3.58, "Voronoi_volume_A3": 11.4}, "nearest_atom_to_that_site_now_A": 2.48, "Os_to_that_A": 2.48, "over_the_lowest_form_eV": {"r²SCAN": 0.16}}], "lowest_form_over_the_lowest_state_of_Os_here_eV": {"r²SCAN": 1.12, "PBEsol": 1.22, "RPBE": 0.96}, "main_hops": [{"hop": 1, "between_forms": ["D", "D"], "atoms_that_move_A": [["Os", 2.43]], "Os_at_the_top": {"neighbours_A": {"Cu": [2.41, 2.41, 2.41, 2.41, 2.7, 2.71, 2.71, 2.71]}, "next_atom_beyond_those_A": 3.28, "Voronoi_volume_A3": 14.7, "Bader_charge_e": -0.3, "moment_muB": 0.0}, "top_over_its_two_ends_eV": {"r²SCAN": [1.42, 1.42]}, "top_over_the_lowest_form_eV": {"r²SCAN": 1.58}}], "lowest_route_in_any_direction": {"hops_in_a_repeat": 4, "repeat_A": 2.53, "highest_hop": 1, "migration_barrier_eV": {"r²SCAN": 1.58, "PBEsol": 1.56, "RPBE": 1.48}}}, {"defect": "Os as an interstitial, or on a site beside an interstitial Cu atom", "not_calculated": "The learned potential put this defect's forms, and any routes that it found, over 1 eV above another's."}], "at_the_interface": [{"defect": "Os on a site", "searched": {"PET-MAD": {"starts": 20, "forms": 5}, "r²SCAN": {"forms": 2}}, "forms": [{"form": "A", "Os": {"height_A": -0.94, "neighbours_A": {"Cu": [2.43, 2.57, 2.6, 2.6, 2.62, 2.64, 2.72, 2.74, 2.82], "Ta": [2.49, 2.82, 2.84]}, "next_atom_beyond_those_A": 3.54, "Voronoi_volume_A3": 13.1, "from_the_nearest_Cu_site_A": 0.31, "Bader_charge_e": -0.89, "moment_muB": 0.0}, "over_the_lowest_form_eV": {"r²SCAN": 0.0}}], "lowest_form_over_the_lowest_state_of_Os_here_eV": {"r²SCAN": 0.0, "PBEsol": 0.0, "RPBE": 0.0}}, {"defect": "Os in place of Cu, with one Cu vacancy", "searched": {"PET-MAD": {"starts": 96, "forms": 67, "paths": 128}, "r²SCAN": {"forms": 17, "paths": 13, "further_tops_looked_at": 3}}, "forms": [{"form": "A", "Os": {"height_A": -0.91, "neighbours_A": {"Ta": [2.51, 2.67, 2.86], "Cu": [2.55, 2.57, 2.59, 2.64, 2.69, 2.72, 2.73, 2.84, 2.87]}, "next_atom_beyond_those_A": 3.49, "Voronoi_volume_A3": 13.7, "from_the_nearest_Cu_site_A": 0.47, "Bader_charge_e": -0.88, "moment_muB": 0.0}, "emptiest_Cu_site_before_it_was_emptied": {"height_A": -1.16, "neighbours_A": {"Cu": [2.36, 2.48, 2.54, 2.54, 2.54, 2.55, 2.55, 2.61, 2.7], "Ta": [2.54]}, "next_atom_beyond_those_A": 3.12, "Voronoi_volume_A3": 12.6}, "nearest_atom_to_that_site_now_A": 1.41, "Os_to_that_A": 3.69, "host_atoms_well_off_their_sites": 1, "over_the_lowest_form_eV": {"r²SCAN": 0.0}}, {"form": "B", "Os": {"height_A": -0.88, "neighbours_A": {"Ta": [2.52, 2.7, 2.71], "Cu": [2.54, 2.56, 2.57, 2.7, 2.75, 2.9, 2.96, 2.99, 3.11]}, "next_atom_beyond_those_A": 3.38, "Voronoi_volume_A3": 14.6, "from_the_nearest_Cu_site_A": 0.53, "Bader_charge_e": -0.85, "moment_muB": -0.0}, "emptiest_Cu_site_before_it_was_emptied": {"height_A": -1.12, "neighbours_A": {"Cu": [2.36, 2.36, 2.36, 2.57, 2.57, 2.57, 2.7, 2.7, 2.7], "Ta": [2.82, 2.82, 2.82]}, "next_atom_beyond_those_A": 3.6, "Voronoi_volume_A3": 12.3}, "nearest_atom_to_that_site_now_A": 1.69, "Os_to_that_A": 1.92, "over_the_lowest_form_eV": {"r²SCAN": 0.04}}, {"form": "C", "Os": {"height_A": -0.88, "neighbours_A": {"Ta": [2.52, 2.7, 2.71], "Cu": [2.54, 2.56, 2.57, 2.71, 2.75, 2.91, 2.97, 3.0, 3.12]}, "next_atom_beyond_those_A": 3.35, "Voronoi_volume_A3": 14.6, "from_the_nearest_Cu_site_A": 0.84, "Bader_charge_e": -0.85, "moment_muB": 0.0}, "emptiest_Cu_site_before_it_was_emptied": {"height_A": -1.12, "neighbours_A": {"Cu": [2.36, 2.36, 2.36, 2.57, 2.57, 2.57, 2.7, 2.7, 2.7], "Ta": [2.82, 2.82, 2.82]}, "next_atom_beyond_those_A": 3.6, "Voronoi_volume_A3": 12.3}, "nearest_atom_to_that_site_now_A": 1.49, "Os_to_that_A": 1.62, "host_atoms_well_off_their_sites": 8, "over_the_lowest_form_eV": {"r²SCAN": 0.09}}, {"form": "D", "Os": {"height_A": -0.91, "neighbours_A": {"Cu": [2.45, 2.57, 2.58, 2.6, 2.62, 2.64, 2.72, 2.77], "Ta": [2.51, 2.68, 2.89]}, "next_atom_beyond_those_A": 3.56, "Voronoi_volume_A3": 13.7, "from_the_nearest_Cu_site_A": 0.42, "Bader_charge_e": -0.93, "moment_muB": 0.0}, "emptiest_Cu_site_before_it_was_emptied": {"height_A": -1.16, "neighbours_A": {"Cu": [2.36, 2.48, 2.54, 2.54, 2.54, 2.55, 2.55, 2.61, 2.7], "Ta": [2.54]}, "next_atom_beyond_those_A": 3.12, "Voronoi_volume_A3": 12.6}, "nearest_atom_to_that_site_now_A": 1.71, "Os_to_that_A": 2.58, "over_the_lowest_form_eV": {"r²SCAN": 0.11}}, {"form": "E", "Os": {"height_A": -0.98, "neighbours_A": {"Cu": [2.44, 2.53, 2.59, 2.59, 2.64, 2.73, 2.85, 2.9], "Ta": [2.49, 2.68, 3.05]}, "next_atom_beyond_those_A": 3.22, "Voronoi_volume_A3": 13.9, "from_the_nearest_Cu_site_A": 0.44, "Bader_charge_e": -0.86, "moment_muB": 0.0}, "emptiest_Cu_site_before_it_was_emptied": {"height_A": -1.12, "neighbours_A": {"Cu": [2.36, 2.36, 2.36, 2.57, 2.57, 2.57, 2.7, 2.7, 2.7], "Ta": [2.82, 2.82, 2.82]}, "next_atom_beyond_those_A": 3.6, "Voronoi_volume_A3": 12.3}, "nearest_atom_to_that_site_now_A": 1.5, "Os_to_that_A": 4.02, "host_atoms_well_off_their_sites": 2, "over_the_lowest_form_eV": {"r²SCAN": 0.33}}], "lowest_form_over_the_lowest_state_of_Os_here_eV": {"r²SCAN": 0.58, "PBEsol": 0.66, "RPBE": 0.56}, "main_hops": [{"hop": 1, "between_forms": ["one that isn't listed", "E"], "atoms_that_move_A": [["Cu", 2.54], ["Cu", 1.84], ["Cu", 1.08], ["Cu", 0.94]], "Cu_at_the_top": {"height_A": -2.06, "neighbours_A": {"Cu": [2.35, 2.36, 2.36, 2.4, 2.44, 2.52, 2.76, 2.78]}, "next_atom_beyond_those_A": 3.2, "Voronoi_volume_A3": 14.0, "Bader_charge_e": 0.04, "moment_muB": 0.0}, "top_over_the_lowest_form_eV": {"r²SCAN": 1.1}}, {"hop": 2, "between_forms": ["one that isn't listed", "one that isn't listed"], "atoms_that_move_A": [["Cu", 1.92], ["Cu", 1.75], ["Cu", 1.46], ["Cu", 1.0], ["Cu", 0.97], ["Cu", 0.91], ["Cu", 0.88]], "Cu_at_the_top": {"height_A": -1.13, "neighbours_A": {"Cu": [2.32, 2.39, 2.64, 2.76, 2.77], "Os": [2.47], "Ta": [2.62, 2.73]}, "next_atom_beyond_those_A": 3.22, "Voronoi_volume_A3": 14.8, "Bader_charge_e": -0.15, "moment_muB": -0.0}, "top_over_the_lowest_form_eV": {"r²SCAN": 1.16}}, {"hop": 3, "between_forms": ["D", "E"], "atoms_that_move_A": [["Os", 2.89], ["Cu", 1.96], ["Cu", 1.13], ["Cu", 0.86], ["Cu", 0.86]], "Os_at_the_top": {"height_A": -0.86, "neighbours_A": {"Cu": [2.47, 2.52, 2.6, 2.65, 2.78, 2.88], "Ta": [2.5, 2.64, 2.75]}, "next_atom_beyond_those_A": 3.12, "Voronoi_volume_A3": 15.2, "Bader_charge_e": -0.99, "moment_muB": 0.0}, "top_over_its_two_ends_eV": {"r²SCAN": [1.1, 0.87]}, "top_over_the_lowest_form_eV": {"r²SCAN": 1.2}}], "lowest_route_along_[-101]": {"hops_in_a_repeat": 14, "repeat_A": {"[-101]": 5.06, "[1-21]": 0.0}, "highest_hop": 3, "migration_barrier_eV": {"r²SCAN": 1.2, "PBEsol": 1.27, "RPBE": 1.0}}, "lowest_route_along_[1-21]": {"hops_in_a_repeat": 14, "repeat_A": {"[-101]": 2.53, "[1-21]": 4.38}, "highest_hop": 3, "migration_barrier_eV": {"r²SCAN": 1.2, "PBEsol": 1.27, "RPBE": 1.0}}}, {"defect": "Os as an interstitial, or on a site beside an interstitial Cu atom", "no_result": "No form of it was relaxed at the interface in an otherwise unchanged host."}], "result": {"in the perfect crystal": {"carried_in_r²SCAN_by": "Os in place of Cu, with one Cu vacancy", "activation_energy_eV": {"r²SCAN": 2.69, "PBEsol": 2.78, "RPBE": 2.44}}, "along [-101]": {"carried_in_r²SCAN_by": "Os in place of Cu, with one Cu vacancy", "activation_energy_eV": {"r²SCAN": 1.78, "PBEsol": 1.94, "RPBE": 1.56}}, "along [1-21]": {"carried_in_r²SCAN_by": "Os in place of Cu, with one Cu vacancy", "activation_energy_eV": {"r²SCAN": 1.78, "PBEsol": 1.94, "RPBE": 1.56}}, "segregation_energy_eV_negative_if_bound": {"r²SCAN": -1.26, "PBEsol": -1.22, "RPBE": -1.26}, "easiest_top_over_the_lowest_state_in_the_perfect_crystal_eV": {"r²SCAN": 0.51, "PBEsol": 0.72, "RPBE": 0.3}, "easiest_direction_less_the_perfect_crystal_eV": {"r²SCAN": -0.91, "PBEsol": -0.84, "RPBE": -0.88}, "agreement": "The methods agree on the sign. In r²SCAN, PBEsol and RPBE the activation energy is lower along the interface. They span 0.07 eV, or 8% of the largest.", "with_the_segregation_energy_counted": {"about": "That difference plus the segregation energy is the change in the activation energy of the flux of Os, while it's dilute and in equilibrium with the perfect crystal. A strongly bound one soon fills its sites, and then gains less.", "easiest_direction_less_the_perfect_crystal_eV": {"r²SCAN": -2.18, "PBEsol": -2.06, "RPBE": -2.14}, "agreement": "The methods agree on the sign. In r²SCAN, PBEsol and RPBE that flux has a lower activation energy along the interface. They span 0.12 eV, or 6% of the largest."}, "log10_rates": {"about": "The common logarithm of (kT/h) exp(−E/kT), per second, with that activation energy as E. The prefactor is assumed, and entropies and correlation are left out, so it may be off by a few powers of ten.", "at_100_C": {"easiest direction": {"r²SCAN": -11.2, "PBEsol": -13.3, "RPBE": -8.2, "spread": 5.1}, "perfect crystal": {"r²SCAN": -23.4, "PBEsol": -24.7, "RPBE": -20.1, "spread": 4.6}}, "at_400_C": {"easiest direction": {"r²SCAN": -0.2, "PBEsol": -1.4, "RPBE": 1.5, "spread": 2.9}, "perfect crystal": {"r²SCAN": -7.0, "PBEsol": -7.7, "RPBE": -5.1, "spread": 2.6}}}}, "structures": {"of": "Os in place of Cu, with one Cu vacancy, at the interface, relaxed in r²SCAN", "cell_A": [[7.5849, 4.3791, 0.0], [-7.5849, 4.3791, 0.0], [0.0, 0.0, 25.7241]], "interface_at_z_A": 12.86, "symbols": "N N N Ta Ta Ta N N N Ta Ta Ta N N N Ta Ta Ta Cu Cu Cu Cu Cu Cu Cu Cu Cu Cu Cu Cu Ta Ta Ta N N N Ta Ta Ta N N N Ta Ta Ta Ta Ta Ta N N N Ta Ta Ta N N N Ta Ta Ta Ta Ta Ta N N N Ta Ta Ta N N N Ta Ta Ta Cu Cu Cu Cu Cu Cu Cu Cu Cu Cu Cu Cu Cu Cu Cu Cu Cu Cu Cu Cu Cu Cu Cu Cu Cu Cu Cu Cu Cu Cu Cu Cu Cu Cu Cu Cu Cu Cu Cu Cu Cu Cu Cu Cu Cu Cu Cu Cu Cu Cu Cu Cu Cu Cu Cu Cu Cu Cu Cu Cu Cu Cu Cu Cu Cu Cu Cu Cu Cu Cu Os", "lowest_form_A": [[2.48, 4.38, 21.23], [2.49, 1.46, 21.23], [-0.05, 2.93, 21.23], [1.62, 0.02, 22.7], [4.19, 1.46, 22.7], [1.63, 2.9, 22.7], [-0.05, 8.76, 21.23], [-0.04, 5.84, 21.23], [-2.58, 7.31, 21.23], [-0.9, 4.4, 22.7], [1.66, 5.84, 22.7], [-0.9, 7.28, 22.7], [5.01, 8.76, 21.23], [5.01, 5.84, 21.23], [2.48, 7.31, 21.23], [4.15, 4.4, 22.7], [6.72, 5.84, 22.7], [4.15, 7.28, 22.7], [0.8, 1.46, 24.98], [-0.38, 3.5, 25.01], [2.15, 3.8, 25.01], [3.15, 1.46, 25.01], [-1.73, 5.84, 24.98], [-2.91, 7.88, 25.01], [-0.38, 8.18, 25.01], [0.62, 5.84, 25.01], [3.32, 5.84, 24.98], [2.14, 7.88, 25.01], [4.68, 8.18, 25.01], [5.68, 5.84, 25.01], [1.65, -0.05, 13.91], [4.2, 1.43, 14.03], [1.64, 2.86, 14.01], [2.49, 4.35, 15.48], [2.5, 1.42, 15.47], [-0.04, 2.9, 15.49], [1.65, -0.02, 16.89], [4.17, 1.45, 16.91], [1.65, 2.9, 16.91], [5.02, -0.01, 18.36], [2.49, 1.45, 18.35], [-0.04, 2.91, 18.36], [1.64, -0.0, 19.8], [4.17, 1.46, 19.8], [1.64, 2.92, 19.8], [-0.89, 4.39, 14.01], [1.66, 5.8, 14.02], [-0.88, 7.28, 14.03], [-0.02, 8.74, 15.46], [-0.04, 5.82, 15.49], [-2.57, 7.29, 15.48], [-0.88, 4.36, 16.91], [1.65, 5.82, 16.91], [-0.88, 7.29, 16.91], [2.49, 4.37, 18.36], [-0.04, 5.83, 18.36], [-2.57, 7.29, 18.36], [-0.89, 4.38, 19.8], [1.64, 5.84, 19.8], [-0.89, 7.3, 19.8], [4.15, 4.38, 13.99], [6.72, 5.79, 14.01], [4.2, 7.27, 14.06], [5.02, 8.74, 15.49], [5.03, 5.82, 15.49], [2.5, 7.28, 15.48], [4.18, 4.36, 16.91], [6.7, 5.82, 16.9], [4.18, 7.28, 16.92], [7.55, 4.37, 18.35], [5.02, 5.83, 18.36], [2.48, 7.29, 18.35], [4.17, 4.38, 19.8], [6.7, 5.84, 19.8], [4.17, 7.3, 19.8], [2.01, 0.76, 1.38], [0.81, 2.97, 1.38], [3.3, 2.97, 1.36], [4.55, 0.82, 1.37], [3.28, 0.1, 3.45], [2.02, 2.28, 3.44], [-0.5, 2.29, 3.44], [0.74, 0.1, 3.45], [0.74, 1.61, 5.52], [-0.53, 3.8, 5.51], [1.99, 3.8, 5.51], [3.26, 1.61, 5.52], [1.99, 0.93, 7.62], [0.71, 3.12, 7.58], [3.24, 3.12, 7.58], [4.5, 0.91, 7.58], [3.2, 0.2, 9.74], [1.95, 2.47, 9.67], [-0.58, 2.37, 9.62], [0.73, 0.24, 9.68], [3.06, 1.68, 11.76], [0.69, 1.78, 11.74], [-0.51, 3.78, 11.6], [-0.52, 5.14, 1.37], [-1.72, 7.35, 1.38], [0.77, 7.35, 1.37], [2.02, 5.2, 1.37], [0.75, 4.48, 3.44], [-0.51, 6.66, 3.45], [-3.04, 6.67, 3.44], [-1.79, 4.48, 3.44], [-1.8, 5.98, 5.51], [-3.06, 8.18, 5.5], [-0.54, 8.17, 5.5], [0.74, 5.99, 5.52], [-0.55, 5.3, 7.58], [-1.83, 7.48, 7.57], [0.7, 7.5, 7.58], [1.98, 5.3, 7.59], [0.72, 4.63, 9.66], [-0.6, 6.84, 9.65], [-3.13, 6.73, 9.62], [-1.82, 4.61, 9.63], [-0.49, 8.47, 11.77], [0.54, 6.2, 11.74], [-1.8, 6.09, 11.74], [-2.95, 8.12, 11.59], [4.54, 5.14, 1.37], [3.34, 7.35, 1.38], [5.83, 7.35, 1.37], [7.08, 5.2, 1.37], [5.81, 4.48, 3.43], [4.55, 6.66, 3.45], [2.02, 6.68, 3.44], [3.27, 4.48, 3.44], [3.26, 5.99, 5.52], [2.0, 8.18, 5.52], [4.52, 8.17, 5.52], [5.8, 5.99, 5.5], [4.52, 5.31, 7.57], [3.24, 7.49, 7.59], [5.77, 7.49, 7.58], [7.05, 5.29, 7.56], [5.79, 4.63, 9.62], [4.46, 6.84, 9.67], [1.91, 6.8, 9.62], [3.28, 4.65, 9.66], [4.58, 8.47, 11.81], [5.42, 6.08, 11.79], [2.93, 6.72, 11.81], [2.15, 4.2, 11.95]], "top_of_the_easiest_route_A": [[2.48, 4.38, 21.23], [2.49, 1.46, 21.23], [-0.05, 2.93, 21.23], [1.62, 0.02, 22.7], [4.19, 1.46, 22.7], [1.63, 2.9, 22.7], [-0.05, 8.76, 21.23], [-0.04, 5.84, 21.23], [-2.58, 7.31, 21.23], [-0.9, 4.4, 22.7], [1.66, 5.84, 22.7], [-0.9, 7.28, 22.7], [5.01, 8.76, 21.23], [5.01, 5.84, 21.23], [2.48, 7.31, 21.23], [4.15, 4.4, 22.7], [6.72, 5.84, 22.7], [4.15, 7.28, 22.7], [0.8, 1.46, 24.98], [-0.38, 3.5, 25.01], [2.15, 3.8, 25.01], [3.15, 1.46, 25.01], [-1.73, 5.84, 24.98], [-2.91, 7.88, 25.01], [-0.38, 8.18, 25.01], [0.62, 5.84, 25.01], [3.32, 5.84, 24.98], [2.14, 7.88, 25.01], [4.68, 8.18, 25.01], [5.68, 5.84, 25.01], [1.62, 0.01, 14.03], [4.15, 1.47, 13.91], [1.57, 2.94, 14.02], [2.46, 4.38, 15.48], [2.47, 1.47, 15.46], [-0.09, 2.92, 15.49], [1.63, 0.0, 16.91], [4.15, 1.46, 16.89], [1.62, 2.92, 16.91], [5.0, 0.0, 18.35], [2.48, 1.46, 18.35], [-0.06, 2.92, 18.36], [1.64, 0.0, 19.8], [4.16, 1.46, 19.8], [1.64, 2.92, 19.8], [-0.93, 4.4, 14.0], [1.65, 5.87, 14.0], [-0.89, 7.3, 14.04], [-0.05, 8.75, 15.5], [-0.06, 5.84, 15.48], [-2.59, 7.3, 15.47], [-0.91, 4.38, 16.9], [1.63, 5.84, 16.91], [-0.9, 7.3, 16.91], [2.47, 4.38, 18.35], [-0.05, 5.84, 18.36], [-2.59, 7.3, 18.35], [-0.9, 4.38, 19.8], [1.63, 5.84, 19.8], [-0.89, 7.3, 19.8], [4.16, 4.4, 14.02], [6.72, 5.82, 14.01], [4.15, 7.28, 14.01], [4.99, 8.75, 15.46], [5.01, 5.84, 15.48], [2.47, 7.3, 15.48], [4.16, 4.38, 16.91], [6.68, 5.84, 16.91], [4.16, 7.3, 16.9], [7.53, 4.38, 18.36], [5.0, 5.84, 18.35], [2.47, 7.3, 18.36], [4.16, 4.38, 19.8], [6.69, 5.84, 19.8], [4.16, 7.3, 19.8], [2.07, 0.7, 1.38], [0.87, 2.91, 1.37], [3.36, 2.92, 1.37], [4.61, 0.77, 1.38], [3.39, 0.0, 3.45], [2.13, 2.18, 3.44], [-0.4, 2.2, 3.44], [0.85, -0.0, 3.44], [0.89, 1.46, 5.5], [-0.37, 3.65, 5.52], [2.16, 3.64, 5.52], [3.43, 1.46, 5.52], [2.19, 0.73, 7.56], [0.92, 2.91, 7.57], [3.45, 2.91, 7.61], [4.72, 0.73, 7.65], [3.47, 0.03, 9.71], [2.2, 2.17, 9.65], [-0.32, 2.17, 9.66], [1.0, -0.01, 9.61], [1.08, 1.35, 11.72], [-0.01, 3.48, 11.77], [-0.46, 5.08, 1.38], [-1.66, 7.29, 1.37], [0.83, 7.3, 1.36], [2.08, 5.15, 1.37], [0.86, 4.38, 3.44], [-0.4, 6.56, 3.45], [-2.93, 6.58, 3.45], [-1.68, 4.38, 3.46], [-1.64, 5.84, 5.54], [-2.91, 8.03, 5.52], [-0.38, 8.02, 5.51], [0.89, 5.83, 5.51], [-0.34, 5.1, 7.59], [-1.62, 7.31, 7.59], [0.91, 7.29, 7.56], [2.2, 5.11, 7.57], [1.0, 4.33, 9.62], [-0.35, 6.6, 9.62], [-2.86, 6.57, 9.78], [-1.52, 4.38, 9.72], [0.06, 8.03, 11.76], [0.85, 5.71, 11.62], [-1.48, 5.98, 11.77], [-2.28, 8.24, 11.77], [4.6, 5.08, 1.38], [3.4, 7.29, 1.37], [5.88, 7.3, 1.36], [7.14, 5.15, 1.38], [5.91, 4.38, 3.44], [4.66, 6.57, 3.45], [2.12, 6.57, 3.44], [3.38, 4.38, 3.45], [3.42, 5.84, 5.51], [2.15, 8.03, 5.5], [4.68, 8.04, 5.54], [5.95, 5.84, 5.51], [4.71, 5.13, 7.58], [3.43, 7.32, 7.58], [5.98, 7.3, 7.6], [7.25, 5.11, 7.56], [6.06, 4.44, 9.62], [4.66, 6.62, 9.63], [2.19, 6.53, 9.64], [3.52, 4.33, 9.66], [4.79, 8.45, 11.8], [5.72, 6.22, 11.71], [3.35, 5.53, 11.74], [2.47, 7.77, 11.79], [3.04, 2.91, 12.0]]}, "notes_on_the_results": {"doubts": ["For Os in place of Cu, with one Cu vacancy, at the interface: its highest hop along [-101] moves 5 atoms at once, by 7.7 Å in all, in a cell only 8.8 Å wide, so its barrier may depend on that width.", "For Os in place of Cu, with one Cu vacancy, at the interface: its highest hop along [1-21] moves 5 atoms at once, by 7.7 Å in all, in a cell only 8.8 Å wide, so its barrier may depend on that width."]}, "run_times": ["search for forms and paths on the learned potential PET-MAD, 29 runs (107 to 148 atoms): 1 to 4,019 s each on 8 vCPUs (AMD EPYC, AMD EPYC 9755, Intel Xeon).", "search for forms and paths on the learned potential PET-MAD, 5 runs (146 to 148 atoms): 1 to 2,529 s each on 16 vCPUs (AMD EPYC 9755).", "force constants on the learned potential PET-MAD, from which DFT's optimiser starts, 25 runs (146 to 148 atoms): 48 to 225 s each on 8 vCPUs (AMD EPYC 9755).", "r²SCAN relaxations of forms, paths and saddles in the DFT code, 31 runs (146 to 148 atoms): 28 to 424 s each on one H100.", "r²SCAN single point, with a search for lower electronic states, in the DFT code, 16 runs (107 to 147 atoms): 32 to 83 s each on one H100.", "PBEsol stresses of the perfect crystal, for its lattice, in the DFT code (1 atoms): 4 s on 16 vCPUs (AMD EPYC).", "PBEsol single point, with a search for lower electronic states, in the DFT code, 10 runs (107 to 147 atoms): 23 to 54 s each on one H100.", "RPBE stresses of the perfect crystal, for its lattice, in the DFT code (1 atoms): 5 s on 16 vCPUs (AMD EPYC).", "RPBE single point, with a search for lower electronic states, in the DFT code, 10 runs (107 to 147 atoms): 25 to 35 s each on one H100.", "PBEsol single point, with a search for lower electronic states, in the DFT code (147 atoms): 34 s on one H200.", "RPBE single point, with a search for lower electronic states, in the DFT code (147 atoms): 35 s on one H200.", "r²SCAN relaxations of forms, paths and saddles in the DFT code, 6 runs (107 to 108 atoms): 383 to 1,755 s each on 16 vCPUs (Intel Xeon 6975P-C, Intel Xeon Platinum 8488C).", "r²SCAN single point, with a search for lower electronic states, in the DFT code (108 atoms): 441 s on 16 vCPUs (AMD EPYC)."]}